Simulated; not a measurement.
{"formula": "Ti4Pd5Al", "space_group": "Pmmm", "property": "electric field gradients and quadrupole couplings", "method": {"name": "r²SCAN", "program": "our DFT code", "known_error": "In our tests on 74 crystals, none a known magnet or with a U, 83 quadrupole couplings lay typically 10% from the measured ones, but small ones can be far off, and in four salts with nearly degenerate d orbitals Fe's Mössbauer splittings were mostly 1.6 to 3 times too large."}, "notes": ["The gradients are for atoms at rest. Vzz is the tensor's principal value of largest size. A coupling is the size of eQVzz/h, for the isotope's tabulated quadrupole moment Q (Stone, IAEA, INDC(NDS)-0833, 2021). A site's number counts its element's sites in the structure's order.", "The gradients are those of the magnetic state, whose order, uneven filling of the orbitals or slight distortion can give a site a gradient or an asymmetry that the structure's symmetry forbids. Where it makes a site's atoms differ, the largest is given. An NQR line leaves out the hyperfine field of that order, which would split it.", "The remaining notes are on the crystal's structure and ground state.", "r²SCAN can give a metal moments that are too large, or that the real one lacks, and can choose the wrong order."], "caution": "Some of these results are doubtful; see the notes after them.", "structure": {"cell": {"a": 2.848, "b": 3.793, "c": 14.119}, "sites": [["Ti", "2q", 0, 0, 0.101], ["Ti", "2q", 0, 0, 0.2976], ["Pd", "1f", 0.5, 0.5, 0], ["Pd", "2t", 0.5, 0.5, 0.2011], ["Pd", "2t", 0.5, 0.5, 0.4025], ["Al", "1c", 0, 0, 0.5]], "relaxed_in": "r²SCAN", "starting_structure": "a calculated one from the Alexandria database"}, "values": {"sites": {"Ti1": {"Vzz_1e21_V_per_m2": -0.6, "asymmetry": 0.71, "isotope": "49Ti", "quadrupole_coupling_size_MHz": 3.57, "highest_NQR_line_MHz": 0.725}, "Ti2": {"Vzz_1e21_V_per_m2": 0.93, "asymmetry": 0.51, "isotope": "49Ti", "quadrupole_coupling_size_MHz": 5.55, "highest_NQR_line_MHz": 1.16}, "Pd1": {"Vzz_1e21_V_per_m2": null}, "Pd2": {"Vzz_1e21_V_per_m2": -0.77, "asymmetry": 0.14, "isotope": "105Pd", "quadrupole_coupling_size_MHz": 12.3, "highest_NQR_line_MHz": 3.68}, "Pd3": {"Vzz_1e21_V_per_m2": 4.69, "asymmetry": 0.08, "isotope": "105Pd", "quadrupole_coupling_size_MHz": 74.8, "highest_NQR_line_MHz": 22.4}, "Al": {"Vzz_1e21_V_per_m2": 0.97, "asymmetry": 0.81, "Vzz_axis": "along a (towards a neighbouring Al)", "isotope": "27Al", "quadrupole_coupling_size_MHz": 3.43, "highest_NQR_line_MHz": 0.935}}}, "ground_state": {"method": "r²SCAN", "program": "our DFT code", "energy_above_hull_meV_per_atom": 43, "magnetic_order": "antiferromagnetic"}, "notes_on_the_results": {"notes": ["In 10²¹ V/m², Vzz comes out as −0.27 (asymmetry 0.75) at Pd1. That isn't given as a value, since it changes much with the k-points.", "By Löwdin's projections, Al's p orbital along the axis of Vzz holds 0.75 electrons, and the two across it 0.85 each on average. These counts move charge from anions to cations, so they compare only between sites with like neighbours, and to about 0.03 electron. In our tests an imbalance of under 0.2 electron followed the gradient poorly.", "The gradient at Pd2 and Pd3 is what is left of large parts that cancel. In our repeats of gradients over 0.3 × 10²¹ V/m² that passed our other checks, our DFT code's and VASP's sizes differed by over a quarter at 3 of 36 sites of Pd and 12 of 55 of Pt.", "At Ti1, Ti2, Pd2 and Pd3, a coarser mesh of k-points may change the gradient by up to a quarter, or by 0.04 × 10²¹ V/m² where it is small.", "Where the asymmetry is near 1, Vzz's sign and axis say little.", "The remaining notes are on the crystal's structure and ground state.", "The crystal's relaxation began in space group P4/mmm with 10 atoms in the primitive cell, and didn't keep that symmetry."]}, "run_times": {"this_property": ["Our DFT code, r²SCAN single point with electric field gradients, 2 runs (20 atoms, spin-polarised): 64 s (288 k-points) and 78 s (594 k-points) on 16 vCPUs (AMD EPYC).", "Our DFT code, r²SCAN single point (20 atoms, 288 k-points, spin-polarised): 64 s on 16 vCPUs (AMD EPYC).", "Together these used 55 vCPU-minutes."]}}